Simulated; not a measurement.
{"material": "amorphous Hf₁O₁.₇₁N₀.₁₉ on GaN", "family": "amorphous insulators on GaN and silicon carbide", "design": {"channel": "GaN", "host": "Hf", "guest": null, "share": 0.2, "nitrogen": 0.1}, "what": "one periodic stack of amorphous Hf₁O₁.₇₁N₀.₁₉ and GaN(0001), with two interfaces", "formula": "Ga120Hf37H18N128O71", "method": "Quenched from the melt with the learned potential PET-MAD, and partly relaxed in r²SCAN with the channel's inner planes held. The barriers use this stack's line-up, HSE06 edges for the channel, and dielectric-dependent PBE0 edges for the vibrating glass. The channel is two mirrored halves, whose backs are capped with hydrogen and face each other across a gap.", "check_against_measurements": {"summary": "Barriers for holes were compared with 18 photoemission values from three groups, mostly of simple oxides on GaN. A change of insulator within one group's values was 0.63 eV off, against 1.03 eV for predicting no change, but among the metal oxides alone it was hardly better than predicting no change. Barriers for electrons failed the same check (1.6 eV off, no better than no change), and oxynitrides, the interface's own dipole and the other properties are unchecked.", "properties": {"barrier for holes": {"bar": "missed, with an error in a change of 0.63 eV, where 0.5 was allowed and predicting no change gives 1.03", "least_change_taken_as_resolved": "0.65 eV"}}, "failed": {"barrier for electrons": "an error in a change of 1.63 eV, against a bar of 0.50 and 1.60 for predicting no change"}}, "known_limit": "Against 12 measured cases on GaN and SiC, ten of this method's conduction edges were within about 0.8 eV, as often high as low. MgO's was about 3 eV too low, and that of an oxide of Al and Ti 1.5 eV too high. So a change in the barrier for electrons between insulators was no better than predicting none.", "caveats": ["By our own rule, a cell is partly crystallised if its cations' strongest Bragg peak is over half a perfect crystal's. Glassy ones have 0.15 to 0.4 of it, and some lie between.", "The hybrid's gaps of these glasses can miss those of real films by about 2 eV either way. Silica's is 9.9 eV against a measured 8.9 (Afanas'ev and Stesmans, 2000), and MgO's barriers on GaN are 2.3 eV for holes and 0.1 for electrons, against a measured 1.2 and 2.8 (Supardan and colleagues, 2019)."], "against_photoemission": "This very pair wasn't compared. In the check's HfO₂ on GaN, the barrier for holes is 0.31 eV above the median of 2 series of measurements (whose values span 1.3 eV). Nitrogen moves the valence edge, and this design may miss by another amount.", "quench_ps": 13.8, "partly_crystallised": false, "strongest_bragg_peak_of_the_cations": 0.273, "barriers_ev": {"electrons": 1.811, "holes": 0.331}, "r2scan_gap_at_one_k_point_ev": 1.7, "largest_force_left_ev_angstrom": 0.124, "structure_from_learned_potential": {"lattice_angstrom": [[9.567, 5.524, 0.0], [-9.567, 5.524, 0.0], [0.0, 0.0, 44.336]], "sites_fractional": [["Ga", 0.0039, 0.5007, 0.6331], ["Ga", 0.1676, 0.8344, 0.6313], ["Ga", 0.0007, 0.9992, 0.6321], ["Ga", 0.1692, 0.3342, 0.6334], ["Ga", 0.337, 0.6668, 0.6352], ["Ga", 0.3388, 0.1712, 0.6326], ["Ga", 0.506, 0.5005, 0.6354], ["Ga", 0.6698, 0.8332, 0.6327], ["Ga", 0.4976, 0.0011, 0.6317], ["Ga", 0.6697, 0.3343, 0.6314], ["Ga", 0.8359, 0.6667, 0.6315], ["Ga", 0.8352, 0.1664, 0.6327], ["N", 0.171, 0.6674, 0.6192], ["N", 0.3329, 0.0019, 0.6177], ["N", 0.1705, 0.1685, 0.6189], ["N", 0.3381, 0.5012, 0.6201], ["N", 0.501, 0.8336, 0.6194], ["N", 0.5038, 0.3352, 0.6179], ["N", 0.669, 0.6674, 0.6182], ["N", 0.833, 0.0, 0.6181], ["N", 0.6673, 0.1651, 0.6186], ["N", 0.8375, 0.5001, 0.6182], ["N", 0.0016, 0.8339, 0.6176], ["N", 0.0021, 0.334, 0.6184], ["Ga", 0.1676, 0.6664, 0.5746], ["Ga", 0.3333, 0.0006, 0.5738], ["Ga", 0.1674, 0.1672, 0.5745], ["Ga", 0.3344, 0.5003, 0.5753], ["Ga", 0.4998, 0.8327, 0.5747], ["Ga", 0.5003, 0.334, 0.5742], ["Ga", 0.6664, 0.6664, 0.5744], ["Ga", 0.833, 0.9999, 0.5742], ["Ga", 0.667, 0.1663, 0.5742], ["Ga", 0.8342, 0.5001, 0.5741], ["Ga", 0.0001, 0.8336, 0.5738], ["Ga", 0.0004, 0.3335, 0.5744], ["N", 0.0, 0.5, 0.5598], ["N", 0.1667, 0.8333, 0.5598], ["N", 0.0, 0.0, 0.5598], ["N", 0.1667, 0.3333, 0.5598], ["N", 0.3333, 0.6667, 0.5598], ["N", 0.3333, 0.1667, 0.5598], ["N", 0.5, 0.5, 0.5598], ["N", 0.6667, 0.8333, 0.5598], ["N", 0.5, 0.0, 0.5598], ["N", 0.6667, 0.3333, 0.5598], ["N", 0.8333, 0.6667, 0.5598], ["N", 0.8333, 0.1667, 0.5598], ["Ga", 0.0, 0.5, 0.5157], ["Ga", 0.1667, 0.8333, 0.5157], ["Ga", 0.0, 0.0, 0.5157], ["Ga", 0.1667, 0.3333, 0.5157], ["Ga", 0.3333, 0.6667, 0.5157], ["Ga", 0.3333, 0.1667, 0.5157], ["Ga", 0.5, 0.5, 0.5157], ["Ga", 0.6667, 0.8333, 0.5157], ["Ga", 0.5, 0.0, 0.5157], ["Ga", 0.6667, 0.3333, 0.5157], ["Ga", 0.8333, 0.6667, 0.5157], ["Ga", 0.8333, 0.1667, 0.5157], ["N", 0.1667, 0.6667, 0.5012], ["N", 0.3333, 1.0, 0.5012], ["N", 0.1667, 0.1667, 0.5012], ["N", 0.3333, 0.5, 0.5012], ["N", 0.5, 0.8333, 0.5012], ["N", 0.5, 0.3333, 0.5012], ["N", 0.6667, 0.6667, 0.5012], ["N", 0.8333, 1.0, 0.5012], ["N", 0.6667, 0.1667, 0.5012], ["N", 0.8333, 0.5, 0.5012], ["N", 0.0, 0.8333, 0.5012], ["N", 1.0, 0.3333, 0.5012], ["Ga", 0.1667, 0.6667, 0.4571], ["Ga", 0.3333, 1.0, 0.4571], ["Ga", 0.1667, 0.1667, 0.4571], ["Ga", 0.3333, 0.5, 0.4571], ["Ga", 0.5, 0.8333, 0.4571], ["Ga", 0.5, 0.3333, 0.4571], ["Ga", 0.6667, 0.6667, 0.4571], ["Ga", 0.8333, 1.0, 0.4571], ["Ga", 0.6667, 0.1667, 0.4571], ["Ga", 0.8333, 0.5, 0.4571], ["Ga", 0.0, 0.8333, 0.4571], ["Ga", 1.0, 0.3333, 0.4571], ["N", 0.0, 0.5, 0.4427], ["N", 0.1667, 0.8333, 0.4427], ["N", 0.0, 0.0, 0.4427], ["N", 0.1667, 0.3333, 0.4427], ["N", 0.3333, 0.6667, 0.4427], ["N", 0.3333, 0.1667, 0.4427], ["N", 0.5, 0.5, 0.4427], ["N", 0.6667, 0.8333, 0.4427], ["N", 0.5, 0.0, 0.4427], ["N", 0.6667, 0.3333, 0.4427], ["N", 0.8333, 0.6667, 0.4427], ["N", 0.8333, 0.1667, 0.4427], ["Ga", 0.0, 0.5, 0.3985], ["Ga", 0.1667, 0.8333, 0.3985], ["Ga", 0.0, 0.0, 0.3985], ["Ga", 0.1667, 0.3333, 0.3985], ["Ga", 0.3333, 0.6667, 0.3985], ["Ga", 0.3333, 0.1667, 0.3985], ["Ga", 0.5, 0.5, 0.3985], ["Ga", 0.6667, 0.8333, 0.3985], ["Ga", 0.5, 0.0, 0.3985], ["Ga", 0.6667, 0.3333, 0.3985], ["Ga", 0.8333, 0.6667, 0.3985], ["Ga", 0.8333, 0.1667, 0.3985], ["N", 0.1667, 0.6667, 0.3841], ["N", 0.3333, 1.0, 0.3841], ["N", 0.1667, 0.1667, 0.3841], ["N", 0.3333, 0.5, 0.3841], ["N", 0.5, 0.8333, 0.3841], ["N", 0.5, 0.3333, 0.3841], ["N", 0.6667, 0.6667, 0.3841], ["N", 0.8333, 1.0, 0.3841], ["N", 0.6667, 0.1667, 0.3841], ["N", 0.8333, 0.5, 0.3841], ["N", 0.0, 0.8333, 0.3841], ["N", 1.0, 0.3333, 0.3841], ["H", 0.3333, 1.0, 0.3611], ["H", 0.1667, 0.1667, 0.3611], ["H", 0.3333, 0.5, 0.3611], ["H", 0.5, 0.8333, 0.3611], ["H", 0.6667, 0.6667, 0.3611], ["H", 0.6667, 0.1667, 0.3611], ["H", 0.8333, 0.5, 0.3611], ["H", 0.0, 0.8333, 0.3611], ["H", 1.0, 0.3333, 0.3611], ["Ga", 0.9976, 0.498, 0.0008], ["Ga", 0.163, 0.8328, 0.9986], ["Ga", 0.9966, 0.9945, 0.9987], ["Ga", 0.1634, 0.3307, 0.9972], ["Ga", 0.3282, 0.6621, 0.0001], ["Ga", 0.3299, 0.1628, 0.9988], ["Ga", 0.4954, 0.494, 0.001], ["Ga", 0.6642, 0.8321, 0.0003], ["Ga", 0.4958, 0.9965, 0.0015], ["Ga", 0.6627, 0.3272, 0.0063], ["Ga", 0.8303, 0.663, 0.0033], ["Ga", 0.832, 0.1641, 0.0009], ["N", 0.1653, 0.6682, 0.0141], ["N", 0.3294, 0.9977, 0.0141], ["N", 0.1622, 0.1629, 0.0128], ["N", 0.3303, 0.4971, 0.0141], ["N", 0.4954, 0.8289, 0.0143], ["N", 0.4936, 0.3275, 0.0158], ["N", 0.6618, 0.6637, 0.0144], ["N", 0.8326, 0.9972, 0.0142], ["N", 0.6645, 0.1597, 0.0161], ["N", 0.8317, 0.4969, 0.0162], ["N", 0.9975, 0.8311, 0.0147], ["N", 0.9983, 0.3302, 0.0143], ["Ga", 0.167, 0.6677, 0.0583], ["Ga", 0.3325, 0.9999, 0.0583], ["Ga", 0.166, 0.1665, 0.0575], ["Ga", 0.3324, 0.4994, 0.0583], ["Ga", 0.4992, 0.8324, 0.0586], ["Ga", 0.4978, 0.3322, 0.0595], ["Ga", 0.6655, 0.6664, 0.0588], ["Ga", 0.8339, 0.9997, 0.0584], ["Ga", 0.6667, 0.1647, 0.0597], ["Ga", 0.8345, 0.5002, 0.0598], ["Ga", 0.0008, 0.8342, 0.0587], ["Ga", 0.0005, 0.3329, 0.0583], ["N", 0.0, 0.5, 0.073], ["N", 0.1667, 0.8333, 0.073], ["N", 0.0, 0.0, 0.073], ["N", 0.1667, 0.3333, 0.073], ["N", 0.3333, 0.6667, 0.073], ["N", 0.3333, 0.1667, 0.073], ["N", 0.5, 0.5, 0.073], ["N", 0.6667, 0.8333, 0.073], ["N", 0.5, 0.0, 0.073], ["N", 0.6667, 0.3333, 0.073], ["N", 0.8333, 0.6667, 0.073], ["N", 0.8333, 0.1667, 0.073], ["Ga", 0.0, 0.5, 0.1172], ["Ga", 0.1667, 0.8333, 0.1172], ["Ga", 0.0, 0.0, 0.1172], ["Ga", 0.1667, 0.3333, 0.1172], ["Ga", 0.3333, 0.6667, 0.1172], ["Ga", 0.3333, 0.1667, 0.1172], ["Ga", 0.5, 0.5, 0.1172], ["Ga", 0.6667, 0.8333, 0.1172], ["Ga", 0.5, 0.0, 0.1172], ["Ga", 0.6667, 0.3333, 0.1172], ["Ga", 0.8333, 0.6667, 0.1172], ["Ga", 0.8333, 0.1667, 0.1172], ["N", 0.1667, 0.6667, 0.1316], ["N", 0.3333, 1.0, 0.1316], ["N", 0.1667, 0.1667, 0.1316], ["N", 0.3333, 0.5, 0.1316], ["N", 0.5, 0.8333, 0.1316], ["N", 0.5, 0.3333, 0.1316], ["N", 0.6667, 0.6667, 0.1316], ["N", 0.8333, 1.0, 0.1316], ["N", 0.6667, 0.1667, 0.1316], ["N", 0.8333, 0.5, 0.1316], ["N", 0.0, 0.8333, 0.1316], ["N", 1.0, 0.3333, 0.1316], ["Ga", 0.1667, 0.6667, 0.1757], ["Ga", 0.3333, 1.0, 0.1757], ["Ga", 0.1667, 0.1667, 0.1757], ["Ga", 0.3333, 0.5, 0.1757], ["Ga", 0.5, 0.8333, 0.1757], ["Ga", 0.5, 0.3333, 0.1757], ["Ga", 0.6667, 0.6667, 0.1757], ["Ga", 0.8333, 1.0, 0.1757], ["Ga", 0.6667, 0.1667, 0.1757], ["Ga", 0.8333, 0.5, 0.1757], ["Ga", 0.0, 0.8333, 0.1757], ["Ga", 1.0, 0.3333, 0.1757], ["N", 0.0, 0.5, 0.1902], ["N", 0.1667, 0.8333, 0.1902], ["N", 0.0, 0.0, 0.1902], ["N", 0.1667, 0.3333, 0.1902], ["N", 0.3333, 0.6667, 0.1902], ["N", 0.3333, 0.1667, 0.1902], ["N", 0.5, 0.5, 0.1902], ["N", 0.6667, 0.8333, 0.1902], ["N", 0.5, 0.0, 0.1902], ["N", 0.6667, 0.3333, 0.1902], ["N", 0.8333, 0.6667, 0.1902], ["N", 0.8333, 0.1667, 0.1902], ["Ga", 0.0, 0.5, 0.2343], ["Ga", 0.1667, 0.8333, 0.2343], ["Ga", 0.0, 0.0, 0.2343], ["Ga", 0.1667, 0.3333, 0.2343], ["Ga", 0.3333, 0.6667, 0.2343], ["Ga", 0.3333, 0.1667, 0.2343], ["Ga", 0.5, 0.5, 0.2343], ["Ga", 0.6667, 0.8333, 0.2343], ["Ga", 0.5, 0.0, 0.2343], ["Ga", 0.6667, 0.3333, 0.2343], ["Ga", 0.8333, 0.6667, 0.2343], ["Ga", 0.8333, 0.1667, 0.2343], ["N", 0.1667, 0.6667, 0.2488], ["N", 0.3333, 1.0, 0.2488], ["N", 0.1667, 0.1667, 0.2488], ["N", 0.3333, 0.5, 0.2488], ["N", 0.5, 0.8333, 0.2488], ["N", 0.5, 0.3333, 0.2488], ["N", 0.6667, 0.6667, 0.2488], ["N", 0.8333, 1.0, 0.2488], ["N", 0.6667, 0.1667, 0.2488], ["N", 0.8333, 0.5, 0.2488], ["N", 0.0, 0.8333, 0.2488], ["N", 1.0, 0.3333, 0.2488], ["H", 0.3333, 1.0, 0.2718], ["H", 0.1667, 0.1667, 0.2718], ["H", 0.3333, 0.5, 0.2718], ["H", 0.5, 0.8333, 0.2718], ["H", 0.6667, 0.6667, 0.2718], ["H", 0.6667, 0.1667, 0.2718], ["H", 0.8333, 0.5, 0.2718], ["H", 0.0, 0.8333, 0.2718], ["H", 1.0, 0.3333, 0.2718], ["O", 0.4056, 0.2441, 0.8364], ["O", 0.5256, 0.4318, 0.9056], ["O", 0.1739, 0.689, 0.8131], ["Hf", 0.6726, 0.8724, 0.8234], ["Hf", 0.1634, 0.7639, 0.8538], ["Hf", 0.9562, 0.7964, 0.9298], ["N", 0.1773, 0.1001, 0.7837], ["O", 0.9313, 0.2602, 0.801], ["Hf", 0.6888, 0.6684, 0.6995], ["O", 0.0098, 0.5059, 0.6758], ["O", 0.3432, 0.9577, 0.8533], ["O", 0.1016, 0.9025, 0.8334], ["Hf", 0.7119, 0.9261, 0.7569], ["Hf", 0.0266, 0.1448, 0.8026], ["N", 0.6582, 0.0269, 0.7894], ["O", 0.951, 0.4939, 0.7796], ["O", 0.6818, 0.3265, 0.6737], ["Hf", 0.6601, 0.638, 0.8798], ["O", 0.221, 0.6526, 0.8793], ["O", 0.7616, 0.7706, 0.846], ["O", 0.3242, 0.1608, 0.9564], ["O", 0.997, 0.4328, 0.9012], ["O", 0.3842, 0.9016, 0.7292], ["N", 0.3602, 0.9718, 0.7849], ["Hf", 0.0427, 0.3017, 0.8711], ["O", 0.2847, 0.6234, 0.7718], ["O", 0.8124, 0.8326, 0.9079], ["Hf", 0.8393, 0.0083, 0.9292], ["Hf", 0.0017, 0.156, 0.6988], ["Hf", 0.5439, 0.0877, 0.7578], ["O", 0.8489, 0.6747, 0.6733], ["O", 0.99, 0.0117, 0.6725], ["O", 0.5726, 0.7375, 0.7296], ["Hf", 0.6572, 0.164, 0.9366], ["N", 0.182, 0.3506, 0.9551], ["O", 0.9651, 0.9617, 0.9561], ["Hf", 0.3262, 0.324, 0.931], ["Hf", 0.1845, 0.5062, 0.7036], ["Hf", 0.8592, 0.4673, 0.8768], ["N", 0.6472, 0.0185, 0.7276], ["O", 0.4947, 0.1142, 0.9061], ["O", 0.8112, 0.1486, 0.9585], ["Hf", 0.2929, 0.9902, 0.9244], ["O", 0.1644, 0.3319, 0.7787], ["Hf", 0.2171, 0.7829, 0.7665], ["N", 0.8752, 0.9274, 0.7945], ["O", 0.1161, 0.8603, 0.9005], ["O", 0.3405, 0.6681, 0.6784], ["O", 0.8242, 0.6454, 0.9613], ["O", 0.813, 0.6068, 0.9055], ["N", 0.542, 0.4981, 0.6767], ["O", 0.9653, 0.1605, 0.9037], ["O", 0.8467, 0.1806, 0.6749], ["Hf", 0.542, 0.3414, 0.7005], ["O", 0.4439, 0.4276, 0.7816], ["O", 0.8778, 0.7694, 0.7264], ["O", 0.9021, 0.0316, 0.7377], ["Hf", 0.6763, 0.4725, 0.939], ["O", 0.1487, 0.6504, 0.7256], ["O", 0.3041, 0.1712, 0.9004], ["O", 0.6832, 0.2803, 0.7335], ["O", 0.0152, 0.5066, 0.9601], ["O", 0.0315, 0.7876, 0.7782], ["Hf", 0.7723, 0.4622, 0.7624], ["O", 0.4115, 0.1806, 0.733], ["Hf", 0.0079, 0.7025, 0.7037], ["Hf", 0.5256, 0.9819, 0.8712], ["Hf", 0.4917, 0.8027, 0.9322], ["Hf", 0.7367, 0.201, 0.8181], ["O", 0.1499, 0.8572, 0.9572], ["O", 0.4941, 0.0026, 0.9592], ["O", 0.0602, 0.1651, 0.845], ["O", 0.6285, 0.5034, 0.7323], ["Hf", 0.5678, 0.4205, 0.815], ["Hf", 0.4413, 0.5913, 0.7611], ["O", 0.1527, 0.3359, 0.6753], ["O", 0.1491, 0.886, 0.7295], ["O", 0.599, 0.1774, 0.854], ["O", 0.3265, 0.6614, 0.9566], ["Hf", 0.4978, 0.2629, 0.8776], ["O", 0.7107, 0.3408, 0.9092], ["O", 0.1638, 0.8449, 0.6735], ["O", 0.8746, 0.5165, 0.7218], ["O", 0.501, 0.5429, 0.848], ["O", 0.7481, 0.5832, 0.7965], ["O", 0.6583, 0.8492, 0.9588], ["O", 0.4892, 0.797, 0.8486], ["O", 0.6565, 0.8192, 0.6753], ["Hf", 0.2864, 0.0496, 0.8159], ["O", 0.7197, 0.0395, 0.8489], ["O", 0.6557, 0.9982, 0.9107], ["O", 0.5012, 0.4632, 0.9594], ["O", 0.6611, 0.315, 0.9644], ["O", 0.5826, 0.748, 0.7873], ["Hf", 0.5206, 0.8661, 0.6992], ["O", 0.3711, 0.1785, 0.6747], ["Hf", 0.1057, 0.473, 0.7963], ["Hf", 0.3498, 0.5871, 0.8634], ["Hf", 0.0206, 0.9429, 0.7513], ["O", 0.5114, 0.6783, 0.9008], ["O", 0.2436, 0.4198, 0.896], ["Hf", 0.3123, 0.0016, 0.6999], ["O", 0.4663, 0.9847, 0.6738], ["O", 0.3796, 0.8667, 0.9089], ["O", 0.9493, 0.6434, 0.8515], ["O", 0.1492, 0.1329, 0.7235], ["O", 0.67, 0.4519, 0.8575], ["O", 0.1834, 0.4552, 0.8376], ["O", 0.8864, 0.3352, 0.8511], ["Hf", 0.2801, 0.2634, 0.7543], ["Hf", 0.1477, 0.4943, 0.9337], ["N", 0.6379, 0.2945, 0.7932], ["Hf", 0.8393, 0.3335, 0.7014], ["Hf", 0.9109, 0.7704, 0.8147], ["O", 0.3135, 0.4525, 0.7287], ["O", 0.004, 0.334, 0.7217]]}, "structure_after_r2scan": {"lattice_angstrom": [[9.567, 5.524, 0.0], [-9.567, 5.524, 0.0], [0.0, 0.0, 44.336]], "sites_fractional": [["Ga", 0.0038, 0.5016, 0.6331], ["Ga", 0.1679, 0.8362, 0.6315], ["Ga", 0.001, 0.0011, 0.6319], ["Ga", 0.1694, 0.3358, 0.6334], ["Ga", 0.337, 0.6681, 0.6352], ["Ga", 0.3394, 0.1726, 0.6326], ["Ga", 0.5066, 0.5021, 0.6353], ["Ga", 0.6697, 0.8348, 0.6325], ["Ga", 0.4978, 0.0022, 0.6317], ["Ga", 0.6699, 0.3354, 0.6313], ["Ga", 0.8363, 0.6685, 0.6315], ["Ga", 0.8356, 0.1679, 0.6327], ["N", 0.171, 0.6689, 0.6192], ["N", 0.3333, 0.0032, 0.6177], ["N", 0.1713, 0.1703, 0.6188], ["N", 0.3383, 0.5027, 0.6199], ["N", 0.5008, 0.8348, 0.6192], ["N", 0.5044, 0.3363, 0.6178], ["N", 0.6696, 0.6693, 0.6181], ["N", 0.8332, 0.0016, 0.6179], ["N", 0.6676, 0.1663, 0.6185], ["N", 0.8377, 0.5017, 0.6182], ["N", 0.0021, 0.8356, 0.6175], ["N", 0.0023, 0.3351, 0.6182], ["Ga", 0.1676, 0.6666, 0.5748], ["Ga", 0.3332, 0.0008, 0.574], ["Ga", 0.1676, 0.1675, 0.5747], ["Ga", 0.3344, 0.5005, 0.5754], ["Ga", 0.4998, 0.8329, 0.5748], ["Ga", 0.5004, 0.3341, 0.5743], ["Ga", 0.6665, 0.6666, 0.5745], ["Ga", 0.8329, 0.0, 0.5743], ["Ga", 0.667, 0.1665, 0.5743], ["Ga", 0.8342, 0.5003, 0.5742], ["Ga", 0.0001, 0.8337, 0.5739], ["Ga", 0.0005, 0.3336, 0.5745], ["N", 0.0, 0.5, 0.5598], ["N", 0.1667, 0.8333, 0.5598], ["N", 0.0, 0.0, 0.5598], ["N", 0.1667, 0.3333, 0.5598], ["N", 0.3333, 0.6667, 0.5598], ["N", 0.3333, 0.1667, 0.5598], ["N", 0.5, 0.5, 0.5598], ["N", 0.6667, 0.8333, 0.5598], ["N", 0.5, 0.0, 0.5598], ["N", 0.6667, 0.3333, 0.5598], ["N", 0.8333, 0.6667, 0.5598], ["N", 0.8333, 0.1667, 0.5598], ["Ga", 0.0, 0.5, 0.5157], ["Ga", 0.1667, 0.8333, 0.5157], ["Ga", 0.0, 0.0, 0.5157], ["Ga", 0.1667, 0.3333, 0.5157], ["Ga", 0.3333, 0.6667, 0.5157], ["Ga", 0.3333, 0.1667, 0.5157], ["Ga", 0.5, 0.5, 0.5157], ["Ga", 0.6667, 0.8333, 0.5157], ["Ga", 0.5, 0.0, 0.5157], ["Ga", 0.6667, 0.3333, 0.5157], ["Ga", 0.8333, 0.6667, 0.5157], ["Ga", 0.8333, 0.1667, 0.5157], ["N", 0.1667, 0.6667, 0.5012], ["N", 0.3333, 1.0, 0.5012], ["N", 0.1667, 0.1667, 0.5012], ["N", 0.3333, 0.5, 0.5012], ["N", 0.5, 0.8333, 0.5012], ["N", 0.5, 0.3333, 0.5012], ["N", 0.6667, 0.6667, 0.5012], ["N", 0.8333, 1.0, 0.5012], ["N", 0.6667, 0.1667, 0.5012], ["N", 0.8333, 0.5, 0.5012], ["N", 0.0, 0.8333, 0.5012], ["N", 1.0, 0.3333, 0.5012], ["Ga", 0.1667, 0.6667, 0.4571], ["Ga", 0.3333, 1.0, 0.4571], ["Ga", 0.1667, 0.1667, 0.4571], ["Ga", 0.3333, 0.5, 0.4571], ["Ga", 0.5, 0.8333, 0.4571], ["Ga", 0.5, 0.3333, 0.4571], ["Ga", 0.6667, 0.6667, 0.4571], ["Ga", 0.8333, 1.0, 0.4571], ["Ga", 0.6667, 0.1667, 0.4571], ["Ga", 0.8333, 0.5, 0.4571], ["Ga", 0.0, 0.8333, 0.4571], ["Ga", 1.0, 0.3333, 0.4571], ["N", 0.0, 0.5, 0.4427], ["N", 0.1667, 0.8333, 0.4427], ["N", 0.0, 0.0, 0.4427], ["N", 0.1667, 0.3333, 0.4427], ["N", 0.3333, 0.6667, 0.4427], ["N", 0.3333, 0.1667, 0.4427], ["N", 0.5, 0.5, 0.4427], ["N", 0.6667, 0.8333, 0.4427], ["N", 0.5, 0.0, 0.4427], ["N", 0.6667, 0.3333, 0.4427], ["N", 0.8333, 0.6667, 0.4427], ["N", 0.8333, 0.1667, 0.4427], ["Ga", 0.0, 0.5, 0.3985], ["Ga", 0.1667, 0.8333, 0.3985], ["Ga", 0.0, 0.0, 0.3985], ["Ga", 0.1667, 0.3333, 0.3985], ["Ga", 0.3333, 0.6667, 0.3985], ["Ga", 0.3333, 0.1667, 0.3985], ["Ga", 0.5, 0.5, 0.3985], ["Ga", 0.6667, 0.8333, 0.3985], ["Ga", 0.5, 0.0, 0.3985], ["Ga", 0.6667, 0.3333, 0.3985], ["Ga", 0.8333, 0.6667, 0.3985], ["Ga", 0.8333, 0.1667, 0.3985], ["N", 0.1667, 0.6667, 0.3841], ["N", 0.3333, 1.0, 0.3841], ["N", 0.1667, 0.1667, 0.3841], ["N", 0.3333, 0.5, 0.3841], ["N", 0.5, 0.8333, 0.3841], ["N", 0.5, 0.3333, 0.3841], ["N", 0.6667, 0.6667, 0.3841], ["N", 0.8333, 1.0, 0.3841], ["N", 0.6667, 0.1667, 0.3841], ["N", 0.8333, 0.5, 0.3841], ["N", 0.0, 0.8333, 0.3841], ["N", 1.0, 0.3333, 0.3841], ["H", 0.3333, 1.0, 0.3611], ["H", 0.1667, 0.1667, 0.3611], ["H", 0.3333, 0.5, 0.3611], ["H", 0.5, 0.8333, 0.3611], ["H", 0.6667, 0.6667, 0.3611], ["H", 0.6667, 0.1667, 0.3611], ["H", 0.8333, 0.5, 0.3611], ["H", 0.0, 0.8333, 0.3611], ["H", 1.0, 0.3333, 0.3611], ["Ga", 0.9986, 0.4991, 0.0005], ["Ga", 0.1636, 0.834, 0.9983], ["Ga", 0.9972, 0.9956, 0.9983], ["Ga", 0.1643, 0.3321, 0.9968], ["Ga", 0.329, 0.6634, 0.9998], ["Ga", 0.3304, 0.1641, 0.9985], ["Ga", 0.4961, 0.4952, 0.0008], ["Ga", 0.6649, 0.8334, 0.9998], ["Ga", 0.4962, 0.9978, 0.0009], ["Ga", 0.6631, 0.3284, 0.0058], ["Ga", 0.8312, 0.664, 0.003], ["Ga", 0.8326, 0.1653, 0.0005], ["N", 0.1662, 0.6694, 0.014], ["N", 0.33, 0.9988, 0.014], ["N", 0.1627, 0.1638, 0.0128], ["N", 0.3311, 0.4986, 0.014], ["N", 0.4962, 0.8304, 0.0141], ["N", 0.4943, 0.3286, 0.0157], ["N", 0.6627, 0.6651, 0.0143], ["N", 0.8332, 0.9983, 0.014], ["N", 0.665, 0.1608, 0.0158], ["N", 0.8323, 0.4978, 0.016], ["N", 0.998, 0.8322, 0.0145], ["N", 0.9989, 0.3312, 0.0141], ["Ga", 0.1671, 0.6679, 0.0581], ["Ga", 0.3325, 0.0001, 0.0581], ["Ga", 0.166, 0.1666, 0.0573], ["Ga", 0.3324, 0.4995, 0.0581], ["Ga", 0.4992, 0.8326, 0.0583], ["Ga", 0.4978, 0.3323, 0.0593], ["Ga", 0.6656, 0.6665, 0.0586], ["Ga", 0.834, 0.9999, 0.0582], ["Ga", 0.6667, 0.1648, 0.0594], ["Ga", 0.8345, 0.5003, 0.0596], ["Ga", 0.0008, 0.8343, 0.0585], ["Ga", 0.0005, 0.333, 0.0581], ["N", 0.0, 0.5, 0.073], ["N", 0.1667, 0.8333, 0.073], ["N", 0.0, 0.0, 0.073], ["N", 0.1667, 0.3333, 0.073], ["N", 0.3333, 0.6667, 0.073], ["N", 0.3333, 0.1667, 0.073], ["N", 0.5, 0.5, 0.073], ["N", 0.6667, 0.8333, 0.073], ["N", 0.5, 0.0, 0.073], ["N", 0.6667, 0.3333, 0.073], ["N", 0.8333, 0.6667, 0.073], ["N", 0.8333, 0.1667, 0.073], ["Ga", 0.0, 0.5, 0.1172], ["Ga", 0.1667, 0.8333, 0.1172], ["Ga", 0.0, 0.0, 0.1172], ["Ga", 0.1667, 0.3333, 0.1172], ["Ga", 0.3333, 0.6667, 0.1172], ["Ga", 0.3333, 0.1667, 0.1172], ["Ga", 0.5, 0.5, 0.1172], ["Ga", 0.6667, 0.8333, 0.1172], ["Ga", 0.5, 0.0, 0.1172], ["Ga", 0.6667, 0.3333, 0.1172], ["Ga", 0.8333, 0.6667, 0.1172], ["Ga", 0.8333, 0.1667, 0.1172], ["N", 0.1667, 0.6667, 0.1316], ["N", 0.3333, 1.0, 0.1316], ["N", 0.1667, 0.1667, 0.1316], ["N", 0.3333, 0.5, 0.1316], ["N", 0.5, 0.8333, 0.1316], ["N", 0.5, 0.3333, 0.1316], ["N", 0.6667, 0.6667, 0.1316], ["N", 0.8333, 1.0, 0.1316], ["N", 0.6667, 0.1667, 0.1316], ["N", 0.8333, 0.5, 0.1316], ["N", 0.0, 0.8333, 0.1316], ["N", 1.0, 0.3333, 0.1316], ["Ga", 0.1667, 0.6667, 0.1757], ["Ga", 0.3333, 1.0, 0.1757], ["Ga", 0.1667, 0.1667, 0.1757], ["Ga", 0.3333, 0.5, 0.1757], ["Ga", 0.5, 0.8333, 0.1757], ["Ga", 0.5, 0.3333, 0.1757], ["Ga", 0.6667, 0.6667, 0.1757], ["Ga", 0.8333, 1.0, 0.1757], ["Ga", 0.6667, 0.1667, 0.1757], ["Ga", 0.8333, 0.5, 0.1757], ["Ga", 0.0, 0.8333, 0.1757], ["Ga", 1.0, 0.3333, 0.1757], ["N", 0.0, 0.5, 0.1902], ["N", 0.1667, 0.8333, 0.1902], ["N", 0.0, 0.0, 0.1902], ["N", 0.1667, 0.3333, 0.1902], ["N", 0.3333, 0.6667, 0.1902], ["N", 0.3333, 0.1667, 0.1902], ["N", 0.5, 0.5, 0.1902], ["N", 0.6667, 0.8333, 0.1902], ["N", 0.5, 0.0, 0.1902], ["N", 0.6667, 0.3333, 0.1902], ["N", 0.8333, 0.6667, 0.1902], ["N", 0.8333, 0.1667, 0.1902], ["Ga", 0.0, 0.5, 0.2343], ["Ga", 0.1667, 0.8333, 0.2343], ["Ga", 0.0, 0.0, 0.2343], ["Ga", 0.1667, 0.3333, 0.2343], ["Ga", 0.3333, 0.6667, 0.2343], ["Ga", 0.3333, 0.1667, 0.2343], ["Ga", 0.5, 0.5, 0.2343], ["Ga", 0.6667, 0.8333, 0.2343], ["Ga", 0.5, 0.0, 0.2343], ["Ga", 0.6667, 0.3333, 0.2343], ["Ga", 0.8333, 0.6667, 0.2343], ["Ga", 0.8333, 0.1667, 0.2343], ["N", 0.1667, 0.6667, 0.2488], ["N", 0.3333, 1.0, 0.2488], ["N", 0.1667, 0.1667, 0.2488], ["N", 0.3333, 0.5, 0.2488], ["N", 0.5, 0.8333, 0.2488], ["N", 0.5, 0.3333, 0.2488], ["N", 0.6667, 0.6667, 0.2488], ["N", 0.8333, 1.0, 0.2488], ["N", 0.6667, 0.1667, 0.2488], ["N", 0.8333, 0.5, 0.2488], ["N", 0.0, 0.8333, 0.2488], ["N", 1.0, 0.3333, 0.2488], ["H", 0.3333, 1.0, 0.2718], ["H", 0.1667, 0.1667, 0.2718], ["H", 0.3333, 0.5, 0.2718], ["H", 0.5, 0.8333, 0.2718], ["H", 0.6667, 0.6667, 0.2718], ["H", 0.6667, 0.1667, 0.2718], ["H", 0.8333, 0.5, 0.2718], ["H", 0.0, 0.8333, 0.2718], ["H", 1.0, 0.3333, 0.2718], ["O", 0.4099, 0.2476, 0.836], ["O", 0.5271, 0.4347, 0.9053], ["O", 0.1749, 0.6913, 0.8132], ["Hf", 0.6736, 0.8762, 0.8232], ["Hf", 0.1655, 0.768, 0.8538], ["Hf", 0.9574, 0.7978, 0.9294], ["N", 0.1785, 0.1042, 0.7834], ["O", 0.9324, 0.263, 0.8005], ["Hf", 0.6887, 0.6729, 0.6995], ["O", 0.0095, 0.5069, 0.6754], ["O", 0.3466, 0.9614, 0.8527], ["O", 0.1036, 0.9049, 0.833], ["Hf", 0.7133, 0.9298, 0.7569], ["Hf", 0.0289, 0.149, 0.8029], ["N", 0.6593, 0.0306, 0.7894], ["O", 0.9547, 0.4988, 0.7785], ["O", 0.6835, 0.3294, 0.6733], ["Hf", 0.6627, 0.642, 0.8798], ["O", 0.2211, 0.6538, 0.879], ["O", 0.7614, 0.7721, 0.8456], ["O", 0.3262, 0.1636, 0.9564], ["O", 0.9979, 0.4355, 0.9012], ["O", 0.3844, 0.9048, 0.7289], ["N", 0.3583, 0.9746, 0.784], ["Hf", 0.0462, 0.3067, 0.871], ["O", 0.284, 0.625, 0.7712], ["O", 0.8143, 0.8352, 0.9075], ["Hf", 0.8413, 0.0112, 0.9288], ["Hf", 0.0032, 0.1594, 0.6989], ["Hf", 0.5458, 0.0923, 0.7578], ["O", 0.8495, 0.6799, 0.673], ["O", 0.9918, 0.0171, 0.6721], ["O", 0.5715, 0.741, 0.7293], ["Hf", 0.6582, 0.1666, 0.9362], ["N", 0.1831, 0.3525, 0.9548], ["O", 0.9663, 0.9641, 0.9559], ["Hf", 0.3279, 0.3258, 0.9307], ["Hf", 0.1851, 0.5091, 0.7039], ["Hf", 0.8613, 0.47, 0.8764], ["N", 0.6485, 0.0225, 0.7274], ["O", 0.4967, 0.1171, 0.9058], ["O", 0.8122, 0.1505, 0.9582], ["Hf", 0.2946, 0.9925, 0.924], ["O", 0.1651, 0.3351, 0.7785], ["Hf", 0.216, 0.7842, 0.7666], ["N", 0.8769, 0.9309, 0.794], ["O", 0.118, 0.8622, 0.9002], ["O", 0.3389, 0.6691, 0.6779], ["O", 0.8253, 0.6472, 0.9612], ["O", 0.8159, 0.6097, 0.9053], ["N", 0.5444, 0.5013, 0.6763], ["O", 0.965, 0.1619, 0.9031], ["O", 0.8473, 0.183, 0.6746], ["Hf", 0.5438, 0.3446, 0.7005], ["O", 0.4466, 0.4318, 0.7813], ["O", 0.8779, 0.7722, 0.7264], ["O", 0.9015, 0.0323, 0.7366], ["Hf", 0.6778, 0.4747, 0.9386], ["O", 0.1485, 0.6545, 0.725], ["O", 0.3058, 0.1731, 0.9001], ["O", 0.6822, 0.2852, 0.7329], ["O", 0.0169, 0.509, 0.96], ["O", 0.0306, 0.7893, 0.778], ["Hf", 0.7751, 0.4682, 0.762], ["O", 0.4122, 0.1843, 0.7327], ["Hf", 0.0079, 0.7073, 0.7039], ["Hf", 0.5286, 0.9859, 0.8708], ["Hf", 0.4925, 0.8059, 0.9318], ["Hf", 0.7385, 0.2053, 0.8177], ["O", 0.1508, 0.8587, 0.957], ["O", 0.4946, 0.0044, 0.9588], ["O", 0.0634, 0.1696, 0.8452], ["O", 0.6294, 0.5087, 0.7318], ["Hf", 0.57, 0.4263, 0.8149], ["Hf", 0.4426, 0.5951, 0.7611], ["O", 0.1539, 0.3398, 0.6751], ["O", 0.149, 0.8898, 0.7293], ["O", 0.603, 0.1822, 0.854], ["O", 0.3276, 0.6647, 0.9565], ["Hf", 0.5, 0.2659, 0.8772], ["O", 0.712, 0.3434, 0.9089], ["O", 0.1643, 0.8489, 0.6733], ["O", 0.8737, 0.5197, 0.7209], ["O", 0.5031, 0.5464, 0.8477], ["O", 0.75, 0.5866, 0.7963], ["O", 0.6581, 0.8501, 0.9585], ["O", 0.4905, 0.8, 0.8485], ["O", 0.6545, 0.8215, 0.6748], ["Hf", 0.2875, 0.0527, 0.8155], ["O", 0.7211, 0.043, 0.8485], ["O", 0.6572, 0.0006, 0.9105], ["O", 0.5029, 0.4653, 0.9593], ["O", 0.6613, 0.3166, 0.9641], ["O", 0.5823, 0.752, 0.7871], ["Hf", 0.5194, 0.8689, 0.6997], ["O", 0.3734, 0.1813, 0.6744], ["Hf", 0.1062, 0.4749, 0.7962], ["Hf", 0.3523, 0.5907, 0.8635], ["Hf", 0.0212, 0.9466, 0.7513], ["O", 0.5128, 0.6822, 0.9007], ["O", 0.2452, 0.4223, 0.8962], ["Hf", 0.3124, 0.0048, 0.7003], ["O", 0.4658, 0.9859, 0.6735], ["O", 0.3802, 0.8691, 0.9086], ["O", 0.9512, 0.6462, 0.8515], ["O", 0.1515, 0.1375, 0.7234], ["O", 0.672, 0.4553, 0.8575], ["O", 0.1881, 0.4586, 0.8375], ["O", 0.8918, 0.3413, 0.8503], ["Hf", 0.282, 0.2673, 0.7544], ["Hf", 0.1492, 0.4973, 0.9334], ["N", 0.6398, 0.2976, 0.7925], ["Hf", 0.8391, 0.3352, 0.7015], ["Hf", 0.9125, 0.7735, 0.8148], ["O", 0.3156, 0.4575, 0.7285], ["O", 0.0043, 0.3362, 0.7214]]}, "definitions": "The barrier for holes is the channel's valence edge less the insulator's, and that for electrons is the insulator's conduction edge less the channel's. By our own rule, the glass's valence edge passes over one filled level for every 20 anions, which in oxides usually puts it 0.2 to 0.7 eV under the highest, and with nitrogen can put it further. Its conduction edge passes over up to as many empty levels that are spread over fewer than ten atoms.", "run_times": ["r²SCAN and HSE06 on the channel's crystal (4 atoms): 11 s on 16 vCPUs (Intel Xeon).", "melt, quench and vibrations of the glass with PET-MAD, 6 runs (99 atoms): 1,754 to 2,446 s each on 4 vCPUs (AMD EPYC).", "r²SCAN relaxation of the glass in the DFT code, 6 runs (99 atoms): 129 to 827 s each on 16 vCPUs (AMD EPYC, Intel Xeon).", "levels of the glass in the DFT code, once with HSE06 and twice with dielectric-dependent PBE0, 6 runs (99 atoms): 423 to 873 s each on 16 vCPUs (AMD EPYC, Intel Xeon).", "melt and quench of the insulator on the channel with PET-MAD, 10 runs (284 atoms): 1,059 to 1,994 s each on 16 vCPUs (AMD EPYC).", "r²SCAN relaxation of the stack in the DFT code, 10 runs (374 atoms): 414 to 840 s each on 16 vCPUs (AMD EPYC, Intel Xeon)."]}